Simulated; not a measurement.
{"formula": "Sr5In", "space_group": "C2/m", "property": "magnetic moments under pressure", "method": {"name": "r²SCAN, from cells of slightly less and more volume with the shape and atoms relaxed, at 0 K", "program": "dft", "known_error": "In our tests of r²SCAN on three strongly magnetic metals, the net moment's fall with pressure was within 12% of the measured one in two of them, but three times too small in YFe₂, and in 29 crystals whose d ln m/d ln V was 1 or more, another meta-GGA found no magnetic order in half, and typically differed by a factor of two in the rest."}, "caution": "The crystal's structure or ground state is in some doubt; see the notes after the results.", "values": {"log_moment_slope_with_log_volume": -0.03, "hydrostatic_bulk_modulus_GPa": 14.5}, "structure": {"cell": {"a": 14.528, "b": 4.253, "c": 10.267, "beta": 113.23}, "sites": [["Sr", "2a", 0, 0, 0], ["Sr", "4i", 0.3341, 0, 0.2201], ["Sr", "4i", 0.3684, 0, 0.6295], ["In", "2c", 0, 0, 0.5]], "relaxed_in": "r²SCAN", "starting_structure": "a calculated one from the Alexandria database"}, "ground_state": {"method": "r²SCAN", "program": "dft", "energy_above_hull_meV_per_atom": 44, "magnetic_order": "antiferromagnetic"}, "notes_on_the_results": {"notes": ["With 2% less and more volume (steps of 0.02 in ln V), and the shape and atoms relaxed, in the same magnetic order, the pressure changes by +0.30 and −0.28 GPa, which is a bulk modulus of 14.5 GPa. Each 1% of volume changes a by 0.34%, b by 0.22% and c by 0.45%, and the angles too.", "The integral of the spin density's size, which is 0.37 μB per atom, changes by +0.09% when squeezed and by −0.04% when stretched, so d ln m/d ln V is −0.03.", "The remaining notes are on the crystal's structure and ground state.", "Only some starts reach its moments, and DFT often gives such a metal moments that the real one lacks, so this one's may not be real."]}, "run_times": {"this_property": ["r²SCAN relaxation in a fixed cell, 9 runs (12 atoms, 192 k-points, spin-polarised): from 43 s (1 step) to 1.8 min (3 steps) on 16 vCPUs (AMD EPYC), summing to 11 min."]}}